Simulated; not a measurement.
{"formula": "VCr2Ru5", "space_group": "Fmm2", "property": "relaxed structure and formation energy", "method": {"name": "r²SCAN", "program": "dft", "known_error": "On magnetic metals in our tests, it missed measured formation enthalpies by 0.08 eV per atom and volumes by 2% on average. Its competing phases and elements may have used any of our builds. Put on one zero, their energies agreed within 0.13 meV per atom in nine of ten, but about one magnetic run in fifty ended in another state."}, "notes": ["A learned potential took the relaxation's first steps, and DFT finished it. No distortion of lower symmetry was looked for, except any that an order of spins or orbitals brings, so the crystal may be unstable against one.", "The hull is built from a list of measured and predicted phases of these elements, in the same method. Most of those were relaxed by a learned potential and then loosely by DFT, which in a few left the potential's cell as it was.", "In our tests the cohesive energies of 22 transition metals missed by 0.4 eV per atom on average, and a compound carries its elements' errors in proportion.", "The states at the Fermi level are averaged over about 0.1 eV.", "A label such as Ru1 counts that element's sites, in the structure's order.", "The formation energy is relative to bcc V, antiferromagnetic bcc Cr and hcp Ru.", "Our list of phases has no other structure of this formula, so none was compared.", "r²SCAN puts the magnetic metals Cr, Fe and Co too low in energy beside many of their compounds, so one that has been made can seem unstable, most of all where that element is among its competing phases. In our tests, the formation energies of CoSb, Co₂P, Zr₂Co, HfCo₂, FeGe, FeSi and Cr₃Si lay about 0.1 to 0.2 eV per atom above measured ones, but those of Pt's alloys with Cr or Fe (CrPt₃, FePt, FePt₃ and Fe₃Pt) lay about as far below.", "r²SCAN can give a metal moments that are too large, or that the real one lacks, and can choose the wrong order."], "values": {"formation_energy_eV_per_atom": -0.01, "energy_above_hull_meV_per_atom": 86, "cohesive_energy_eV_per_atom": 5.4, "band_gap_eV": 0.0, "states_at_fermi_level_per_eV_per_atom": 0.92, "unenhanced_sommerfeld_coefficient_mJ_per_K2_per_mol_of_atoms": 2.17, "density_g_per_cm3": 10.28, "volume_Å3_per_atom": 13.33, "magnetic_order": "antiferromagnetic", "kind_of_order_is_decided_in_this_method": true, "net_moment_μB_per_formula_unit": 0.0, "dimensions_of_bonding": 3, "is_polar": true, "nearest_neighbours_Å": {"Cr–Ru": 2.59, "V–Ru": 2.61}, "neighbours": {"V": "10 Ru at 2.61 to 2.71 Å and 2 Cr at 2.74 Å [anticuboctahedron]", "Cr": "9 Ru at 2.59 to 2.68 Å, 2 Cr at 2.71 Å and 1 V at 2.74 Å [anticuboctahedron]", "Ru1": "2 Cr at 2.61 Å, 8 Ru (2 at 2.62, 4 at 2.63 and 2 at 2.72 Å) and 2 V at 2.71 Å [anticuboctahedron]", "Ru2": "2 V at 2.61 Å, 6 Ru (2 at 2.63 and 4 at 2.71 Å) and 4 Cr (2 at 2.66 and 2 at 2.68 Å) [anticuboctahedron]", "Ru3": "4 Cr (2 at 2.59 and 2 at 2.65 Å), 6 Ru at 2.62 to 2.76 Å and 2 V at 2.66 and 2.67 Å [anticuboctahedron]"}, "lowest_mixture_of_other_formulas": [{"formula": "Ru", "share_of_atoms": 0.417}, {"formula": "V3Ru5", "space_group": "Pbam", "share_of_atoms": 0.333, "formation_energy_eV_per_atom": -0.29, "structure_is_by_analogy": true}, {"formula": "Cr", "share_of_atoms": 0.25}], "energy_above_that_mixture_meV_per_atom": 86}, "structure": {"cell": {"a": 5.424, "b": 8.557, "c": 9.191}, "sites": [["V", "4a", 0, 0, 0], ["Cr", "8c", 0, 0.2441, 0.32], ["Ru", "4a", 0, 0, 0.4909], ["Ru", "8b", 0.25, 0.25, 0.0688], ["Ru", "8d", 0.2458, 0, 0.749]], "relaxed_in": "r²SCAN", "before_relaxation": {"source": "a calculated one from the Alexandria database", "space_group": "Fmm2", "cell": {"a": 5.425, "b": 8.572, "c": 9.253}, "sites": [["V", "4a", 0, 0, 0], ["Cr", "8c", 0, 0.2403, 0.3269], ["Ru", "4a", 0, 0, 0.4958], ["Ru", "8b", 0.25, 0.25, 0.0742], ["Ru", "8d", 0.2461, 0, 0.7534]]}}, "run_times": {"relaxation_and_ground_state": ["The learned potential PET-OMat, first guess at the structure, which DFT may not use (8 atoms): 8 s on 4 vCPUs (AMD EPYC).", "r²SCAN single point (8 atoms, 105 k-points, spin-polarised): 49 s on 4 vCPUs (Intel Xeon).", "r²SCAN relaxation, 3 runs (8 atoms, spin-polarised): from 24 s (360 k-points, 8 steps) to 54 s (360 k-points, 7 steps) on 16 vCPUs, summing to 1.9 min.", "r²SCAN single point, 5 runs (8 atoms, light settings): from 17 s (7×7×7 k-mesh) to 44 s (7×7×7 k-mesh, spin-polarised) on 4 vCPUs (Intel Xeon), summing to 2.1 min.", "r²SCAN single point, 9 runs (spin-polarised): from 11 s to 32 s (both of those: 16 atoms, 180 k-points, light settings) on 16 vCPUs, summing to 2.7 min.", "r²SCAN single point with band energies (8 atoms, 864 k-points, bands at 634 k-points, spin-polarised): 43 s on 16 vCPUs (AMD EPYC).", "Together these used 96 vCPU-minutes."]}}